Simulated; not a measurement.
{"formula": "CsRbTl2I8", "space_group": "I-4", "property": "Bader charges", "method": {"name": "r²SCAN+rVV10, with Bader's analysis of the density", "program": "our DFT code", "known_error": "In our tests on over 100 crystals, our DFT code's and VASP's mean charges of an element differed by 0.01 e in the median, and by about 0.3 e at most, in perchlorates, where our DFT code's match a calculation with all the electrons."}, "notes": ["A Bader charge is not an oxidation state: in a salt it's usually smaller, and in an alloy it also counts how the atoms share the space.", "Our own script averages the atoms' charges, and gives any maximum of the density on a bond between two like atoms of a non-metal or metalloid to those atoms.", "The values leave out spin–orbit coupling.", "The remaining notes are on the crystal's structure and ground state.", "The gap of a halide in r²SCAN+rVV10 is typically 25 to 35% too narrow, by our tests.", "With spin–orbit coupling a gap in r²SCAN+rVV10 is usually too narrow, so it needn't be nearer the real one than the gap without."], "structure": {"cell": {"a": 7.987, "c": 18.018}, "sites": [["Cs", "2a", 0, 0, 0], ["Rb", "2c", 0, 0.5, 0.25], ["Tl", "2b", 0, 0, 0.5], ["Tl", "2d", 0, 0.5, 0.75], ["I", "8g", 0.1579, 0.2421, 0.4111], ["I", "8g", 0.166, 0.7436, 0.835]], "relaxed_in": "r²SCAN+rVV10", "starting_structure": "a calculated one from the Alexandria database"}, "values": {"mean_charges_e": {"Cs": 0.82, "Rb": 0.84, "Tl": 0.82, "I": -0.41}, "mean_basin_volumes_Å3": {"Cs": 38.8, "Rb": 30.1, "Tl": 25.5, "I": 53.9}}, "ground_state": {"method": "r²SCAN+rVV10", "program": "our DFT code", "energy_above_hull_meV_per_atom": 57, "magnetic_order": "none"}, "notes_on_the_results": {"notes": ["The basins leave out 4% of the cell, where the density is under 0.001 electrons per bohr³."]}, "run_times": {"this_property": ["Our DFT code, r²SCAN+rVV10 single point with Bader charges (12 atoms, 75 k-points): 56 s on 4 vCPUs (AMD EPYC)."]}}